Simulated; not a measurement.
{"formula": "Rb2NaCo(CN)6", "space_group": "P2_1/c", "property": "lattice thermal conductivity", "of": {"temperature_K": 600}, "method": {"name": "the phonons' Boltzmann equation with three-phonon, four-phonon and isotope scattering, and wave-like tunnelling between branches, on forces from r²SCAN", "program": "The DFT code, phono3py 4.13 and FourPhonon 1.3, with our own scripts for the force constants", "known_error": "In our tests near 300 K, some in PBEsol, crystals that were too anharmonic for this method or had imaginary modes came out at 0.3 to 4 times the measured value."}, "notes": ["The crystal is taken as perfectly ordered, and any mixing of its elements on one kind of site, as in a solid solution, would usually lower the conductivity, and greatly if their masses differ widely.", "Wavevectors q are in the reciprocal axes of the conventional cell.", "The remaining notes are on the crystal's structure and ground state.", "The gap in r²SCAN is typically 20 to 30% too narrow, by our tests.", "r²SCAN puts the magnetic metals Cr, Fe and Co too low in energy beside many of their compounds, so this crystal's energy above the hull may be too high."], "caution": "Some of these results are doubtful; see the notes after them.", "values": {"conductivity_W_per_m_K": null}, "structure": {"cell": {"a": 7.199, "b": 7.654, "c": 12.594, "beta": 124.1}, "sites": [["Rb", "4e", 0.2237, 0.0731, 0.7484], ["Na", "2a", 0, 0, 0], ["Co", "2d", 0.5, 0, 0.5], ["C", "4e", 0.2563, 0.1349, 0.4676], ["C", "4e", 0.3279, 0.7033, 0.9608], ["C", "4e", 0.4, 0.0192, 0.3277], ["N", "4e", 0.1035, 0.2186, 0.4454], ["N", "4e", 0.2181, 0.6721, 0.4353], ["N", "4e", 0.3366, 0.0343, 0.2205]], "relaxed_in": "r²SCAN", "starting_structure": "a calculated one from the Materials Project"}, "ground_state": {"method": "r²SCAN", "program": "dft", "energy_above_hull_meV_per_atom": 46, "magnetic_order": "none"}, "notes_on_the_results": {"notes": ["The conductivity isn't settled, since at 600 K the calculated widths of its phonons are on average 65.6% of their frequencies, counting none as over 100%, and we trust this perturbation theory only up to 8%. Without four-phonon scattering, whose calculated rates are unsure once they are so high, the mean width would be 8.3%. The fitted force constants give no imaginary phonon.", "The solution itself came to 1.21 W/(m K), as a mean over directions. That and the figures below may be far off, and count as no values. In our tests, crystals that were too anharmonic mostly came out at 0.4 to 0.9 times their measured conductivities, but CuI at 4 times. The force constants were fitted to the forces in 70 randomly displaced supercells, with Born charges found by perturbation theory with r²SCAN.", "By direction, the solution came to 1.20 W/(m K) along a, 1.18 along b and 1.23 along c, and its principal values are 1.18, 1.20 and 1.26. The lowest lies along b.", "The heat capacity is 1.97 MJ/(m³ K). In displacements as large as classical thermal motion's, the cubic forces are 23% of the harmonic ones. The strongest bonds set that figure, which says little of a loosely held atom. Over all the modes, most of which carry little heat, the phonons' widths are on average 65.6% of their frequencies, and would be 8.3% without four-phonon scattering. Four-phonon collisions make 69% of the scattering of those that carry the heat.", "Half of the heat is carried by phonons below 26 cm⁻¹, and nine tenths below 71, in a spectrum that reaches 2210 and whose widest gap runs from 586 to 2173. Half is carried by free paths of over 2.0 nm, in modes that hold 0.32% of the heat capacity. Half is carried by phonons that are faster than 1.7 km/s, and half by those that live longer than 1.1 ps. These medians follow whichever modes still carry the heat, so more scattering can raise them.", "By frequency, in steps of 20 cm⁻¹ from zero, the shares of the heat are 24, 55, 9, 4, 2 and 1%, with 5% above 120. By branch, counted from the lowest at each wavevector, the first 6 carry 27, 29, 22, 4, 1 and 1%, and the other 90 together 16%.", "These are the 8 modes with the largest shares of the heat on this mesh of 147 wavevectors, each with its number of equivalent wavevectors, its frequency, speed and lifetime, and their joint share: branch 3 at q = (0, 1/7, 0), ×2, 24 cm⁻¹, 3.7 km/s, 2.3 ps, 7.5%; branch 3 at q = (1/7, 0, 0), ×2, 26 cm⁻¹, 3.1 km/s, 1.6 ps, 5.1%; branch 3 at q = (1/7, 0, −1/3), ×2, 30 cm⁻¹, 3.0 km/s, 1.4 ps, 5.1%; branch 2 at q = (0, 1/7, 0), ×2, 14 cm⁻¹, 2.1 km/s, 4.0 ps, 4.3%; branch 2 at q = (1/7, 1/7, −1/3), ×4, 23 cm⁻¹, 1.9 km/s, 1.8 ps, 4.2%; branch 2 at q = (1/7, 1/7, 0), ×4, 21 cm⁻¹, 2.1 km/s, 1.5 ps, 3.5%; branch 1 at q = (0, 1/7, 0), ×2, 12 cm⁻¹, 1.9 km/s, 3.5 ps, 3.1%; branch 2 at q = (1/7, 0, −1/3), ×2, 17 cm⁻¹, 1.8 km/s, 2.2 ps, 2.8%. The modes nearest Γ also stand for the longer waves that the mesh misses, so their shares, and those of the lowest frequencies, depend on the mesh. The four-phonon rates are sampled at random, so the lifetime and share of a mode that is scattered mostly that way can be far off.", "It would be 12% higher without four-phonon scattering, the same with one isotope of each element, and the same by relaxation times, which treat every collision as resisting the flow. Tunnelling between modes gives 95% of it, or 1.2 W/(m K), which is left out of the shares of the heat above. In grains of 100 nm, whose walls scatter every phonon, it is 1.21 W/(m K), or 100% as much. That includes 1.2 W/(m K) of tunnelling, which was calculated again with the walls' scattering added to the modes' widths. Of the heat in those grains, tunnelling aside, half is carried below 26 cm⁻¹ and nine tenths below 72, and the lowest three branches carry 78%. With tunnelling, the conductivity within such a grain is 1.20 W/(m K) along a, 1.18 along b and 1.22 along c. Tunnelling isn't calculated again for the mean values without four-phonon scattering and with one isotope of each element, but is held at 1.2 W/(m K).", "By the fitted force constants, the lowest optical mode at Γ is 35 cm⁻¹, with 60% of its kinetic energy on Rb, 16% on N, 12% on C and 10% on Co; and the lowest mode of the waves that double the cell, at q = (0, 0, 1/2), is 23 cm⁻¹, moving the atoms mostly along a, with 46% of its kinetic energy on Rb, 21% on N, 16% on C and 13% on Co. Under 40 cm⁻¹ the fit can be off by tens of cm⁻¹, and can hide a weak instability. A mode can be low because its atoms are heavy, so these shares needn't show which atom is held most loosely.", "At 600 K its phonons are strongly damped. Heat then also shifts their frequencies, which is left out, and can change the value by a third or more. The widths and the four-phonon share may be too high, and the conductivity too low, since the crystal has stiff bonds, with phonons up to 2210 cm⁻¹, and where such bonds swing, as in a molecular ion, this method can overstate four-phonon scattering.", "A separate calculation of its harmonic spectrum, by frozen waves, found no imaginary mode at its own wavevectors."]}, "run_times": {"this_property": ["Drawing of randomly displaced supercells: 3 s on 4 vCPUs (AMD EPYC).", "r²SCAN single point, 74 runs: from 8 s (96 atoms, 2 k-points) to 43 s (160 atoms, 6 k-points) on 16 vCPUs, summing to 22 min.", "r²SCAN DFPT permittivity and Born charges with their ground state (32 atoms, 24 k-points, further k-points of its own for the field's response): 22 s on 16 vCPUs (AMD EPYC).", "phono3py and FourPhonon, phonon Boltzmann transport with three-phonon scattering and randomly sampled four-phonon processes, after a fit of force constants to given forces (32 atoms, 147 three-phonon q-points): 7.0 min on 16 vCPUs (AMD EPYC).", "Together these used 7.8 vCPU-hours."]}}